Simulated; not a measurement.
{"formula": "In3AsSe2S", "space_group": "Pmn2_1", "property": "band gap under pressure", "method": {"name": "r²SCAN+rVV10, from cells of slightly less and more volume with the shape and atoms relaxed, at 0 K", "program": "dft", "known_error": "In our tests of r²SCAN on nine mostly stiff crystals without moments, the gap's dE/d ln V was on average 1.0 eV from the measured one and its dE/dP 7 meV per GPa, though a soft crystal's error per GPa can be many times that."}, "caution": "Some of these results are doubtful; see the notes after them.", "values": {"gap_slope_with_pressure_meV_per_GPa": 14.4, "gap_slope_with_log_volume_eV": -0.44, "least_direct_gap_slope_with_log_volume_eV": -0.43, "hydrostatic_bulk_modulus_GPa": 30.5}, "structure": {"cell": {"a": 4.116, "b": 16.499, "c": 5.856}, "sites": [["In", "2a", 0, 0.0679, 0], ["In", "2a", 0, 0.5658, 0.0231], ["In", "2a", 0, 0.8007, 0.0222], ["As", "2a", 0, 0.9323, 0.7688], ["Se", "2a", 0, 0.4264, 0.8072], ["Se", "2a", 0, 0.6832, 0.7476], ["S", "2a", 0, 0.1975, 0.7792]], "relaxed_in": "r²SCAN+rVV10", "starting_structure": "a calculated one, made by putting other elements into a structure from the Materials Project or the Crystallography Open Database and relaxing it with the learned potential PET-OMat"}, "ground_state": {"method": "r²SCAN+rVV10", "program": "dft", "energy_above_hull_meV_per_atom": 36, "band_gap_eV": 0.5, "magnetic_order": "none"}, "notes_on_the_results": {"notes": ["With 2% less and more volume (steps of 0.02 in ln V), and the shape and atoms relaxed, the pressure changes by +0.65 and −0.57 GPa, which is a bulk modulus of 30.5 GPa. Each 1% of volume changes a by 0.23%, b by 0.31% and c by 0.46%.", "The r²SCAN+rVV10 gap changes by +9 meV when squeezed and by −9 meV when stretched, so dE/d ln V is −0.44 eV and dE/dP is 14.4 meV per GPa.", "The gap stays direct, so the least direct gap has nearly the same slope.", "A slope of under 1 eV in the volume is within the method's error, so even its sign is unsure.", "The remaining notes are on the crystal's structure and ground state.", "In r²SCAN+rVV10, a gap as narrow as this crystal's is often half the real one, or less."]}, "run_times": {"this_property": ["r²SCAN+rVV10 relaxation in a fixed cell, 8 runs (14 atoms, 112 k-points): from 19 s (1 step) to 3.0 min (6 steps) on 16 vCPUs, summing to 6.4 min.", "r²SCAN+rVV10 single point with band energies, 3 runs (14 atoms, 72 k-points, bands at 34 k-points): 14 to 15 s each on 16 vCPUs (AMD EPYC), summing to 43 s.", "Together these used 1.9 vCPU-hours."]}}